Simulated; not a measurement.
{"formula": "Cd2TeS", "space_group": "P3m1", "property": "effective masses", "method": {"name": "r²SCAN+rVV10 without spin–orbit coupling or phonons, as the bare bands' conductivity masses, averaged over each edge's carriers at 300 K", "program": "The DFT code and BoltzTraP2 26.3.1", "known_error": "In our tests against HSE06 with spin–orbit coupling, r²SCAN's mean masses were 8% off for the electrons of 12 semiconductors and 13% off for the holes of nine, which were mostly too light."}, "notes": ["A carrier's mass is the harmonic mean over directions.", "The distance to the next band is the least at one k-point, among the states within 0.1 eV of the edge.", "Spin–orbit coupling on its heavy atoms can change the masses markedly.", "Spin–orbit coupling splits a degenerate valence top, and can make the holes' density-of-states mass lighter.", "The remaining notes are on the crystal's structure and ground state.", "The ground state's two gaps alone don't show whether spin–orbit coupling has inverted the bands.", "With spin–orbit coupling a gap in r²SCAN+rVV10 is usually too narrow, unless the bands are inverted, so it needn't be nearer the real one than the gap without."], "caution": "The crystal's structure or ground state is in some doubt; see the notes after the results.", "values": {"electron_mass_mₑ": 0.13, "electron_masses_by_direction_mₑ": {"in the ab plane": 0.14, "along c": 0.13}, "electron_density_of_states_mass_mₑ": 0.12, "effective_density_of_conduction_states_at_300_K_per_cm3": 1.1e+18, "conduction_bottom_at": "Γ", "distance_to_the_next_conduction_band_eV": 2.11, "hole_mass_mₑ": 0.75, "hole_masses_by_direction_mₑ": {"in the ab plane": 0.53, "along c": 3.9}, "hole_density_of_states_mass_mₑ": 1.5, "effective_density_of_valence_states_at_300_K_per_cm3": 4.8e+19, "valence_top_at": "Γ", "distance_to_the_next_valence_band_eV": 0.0}, "structure": {"cell": {"a": 4.366, "c": 7.169}, "sites": [["Cd", "1a", 0, 0, 0], ["Cd", "1b", "1/3", "2/3", 0.447], ["Te", "1a", 0, 0, 0.6059], ["S", "1b", "1/3", "2/3", 0.0943]], "relaxed_in": "r²SCAN+rVV10", "starting_structure": "a calculated one from the Materials Project"}, "ground_state": {"method": "r²SCAN+rVV10", "program": "dft", "energy_above_hull_meV_per_atom": 52, "magnetic_order": "none"}, "notes_on_the_results": {"notes": ["Two bands meet at the valence top.", "The remaining notes are on the crystal's structure and ground state.", "Another structure of this formula, one from Alexandria in space group I-42d, lies 33 meV per atom below the crystal.", "In r²SCAN+rVV10, a gap as narrow as this crystal's is often half the real one, or less."]}, "run_times": {"this_property": ["r²SCAN+rVV10 single point with band energies, 4 runs (4 atoms, 240 k-points): from 13 s (bands at 54 k-points) to 17 s (bands at 240 k-points) on 4 vCPUs (AMD EPYC), summing to 60 s.", "r²SCAN+rVV10 single point with band energies, 2 runs (4 atoms, 240 k-points, bands at 320 k-points): 6 to 10 s each on 16 vCPUs (AMD EPYC).", "BoltzTraP2, band interpolation and Boltzmann transport (4 atoms, 3 bands, 562 irreducible k-points): 25 s on 4 vCPUs (AMD EPYC).", "Together these used 9.9 vCPU-minutes."]}}